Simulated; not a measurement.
{"formula": "Ba2InAl4Ge3", "space_group": "P-4m2", "property": "orbital make-up of the electronic states", "method": {"name": "r²SCAN, with Löwdin's projections of the states", "program": "our DFT code", "known_error": "In our tests on 61 crystals, our DFT code and VASP agreed within 0.05 eV on a centre and 1 point on a share nine times in ten, but another choice of orbitals often changes a share by 10 to 60% of itself, and typically moves a centre by 0.1 eV, or by 0.3 for an early metal's d and 0.7 for a metal's p."}, "notes": ["Our DFT code projects the states on free atoms' orbitals, made orthogonal by Löwdin's method, and our own script averages over energy, so counts and shares are approximate.", "A shell's centre is the mean energy of the middle 80% of its filled states, over all its element's atoms, and its marks are the means around their 10% and 90% points. Its count includes its share of the bonds, so a formally empty shell has one too.", "Energies are from the Fermi level, and states are counted down to −17 eV. A shell may have gaps between its marks, so its centre is a mean and needn't be a level. Weight in a distant band can pull a mark far out, and the centre too.", "Densities of states are of both spins, and are converged to about 5%, except beside narrow peaks and in dips. Those at the Fermi level are averaged over about 0.1 eV, so beside a steep edge they take in its tail.", "The rest of the states lies in shells that aren't named, such as most elements' outer s, or in no orbital, as between the atoms. Most metals' empty p shells aren't projected on, so their neighbours' counts and shares take in part of that weight.", "The empty d shell of Ba is projected on for the shares, and not for the counts.", "The d shell of Ba is wide enough to take in part of the neighbours' states, so its weight at the Fermi level can be too high.", "These states are calculated without spin–orbit coupling, which would split Ba 5p and In 5p."], "values": {"filled_shells": {"Ba 5p": {"electrons_per_atom": 5.9, "centre_eV": -14.26, "lower_mark_eV": -14.4, "upper_mark_eV": -13.2}, "In 5s": {"electrons_per_atom": 1.2, "centre_eV": -5.95, "lower_mark_eV": -8.8, "upper_mark_eV": -1.8}, "In 5p": {"electrons_per_atom": 2.4, "centre_eV": -3.24, "lower_mark_eV": -9.1, "upper_mark_eV": -0.8}, "Al 3p": {"electrons_per_atom": 2.1, "centre_eV": -4.14, "lower_mark_eV": -10.4, "upper_mark_eV": -1.0}, "Ge 4s": {"electrons_per_atom": 1.4, "centre_eV": -8.93, "lower_mark_eV": -10.5, "upper_mark_eV": -3.6}, "Ge 4p": {"electrons_per_atom": 3.1, "centre_eV": -3.46, "lower_mark_eV": -6.5, "upper_mark_eV": -1.4}}, "states_at_the_fermi_level_per_eV_per_atom": 0.34, "mean_states_per_eV_per_atom_in_ranges_from_the_fermi_level": {"−1.5 to 0 eV": 0.26, "−0.3 to 0 eV": 0.28, "0 to 0.3 eV": 0.42, "0 to 1.5 eV": 0.53}, "shares_at_the_fermi_level_percent": {"Al 3p": 31, "Ba 5d": 21, "Ge 4p": 15, "In 5p": 7, "Ge 4s": 6, "In 5s": 2, "the rest": 17}, "states_at_the_fermi_level_per_eV_per_atom_of_its_element": {"Ba 5d": 0.37, "In 5s": 0.086, "In 5p": 0.25, "Al 3p": 0.27, "Ge 4s": 0.068, "Ge 4p": 0.17}}, "structure": {"cell": {"a": 4.823, "c": 10.325}, "sites": [["Ba", "2g", 0, 0.5, 0.2484], ["In", "1a", 0, 0, 0], ["Al", "1c", 0.5, 0.5, 0.5], ["Al", "1d", 0, 0, 0.5], ["Al", "2g", 0, 0.5, 0.8716], ["Ge", "1b", 0.5, 0.5, 0], ["Ge", "2g", 0, 0.5, 0.6169]], "relaxed_in": "r²SCAN", "starting_structure": "a calculated one from the Alexandria database"}, "ground_state": {"method": "r²SCAN", "program": "our DFT code", "energy_above_hull_meV_per_atom": 130, "magnetic_order": "none"}, "notes_on_the_results": {"notes": ["Within 1.5 eV of the Fermi level the density of states, per eV and atom and averaged over about 0.1 eV, is highest (0.63) at +0.80 eV. Within 1.5 eV of the Fermi level it is lowest (0.13) at −1.20 eV."]}, "run_times": {"this_property": ["Our DFT code, r²SCAN single point with density of states, 2 runs (10 atoms, 256 k-points, 1,372-point k-mesh for the density of states): 32 s each on 16 vCPUs.", "Of these, the runs added for the analysis of the shells (methods run: r²SCAN) used 8.5 vCPU-minutes.", "Of these, the runs added for the analysis of the Fermi level (methods run: r²SCAN) used 8.5 vCPU-minutes.", "A calculation may also rest on runs that weren't added for it."]}}